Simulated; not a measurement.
{"fragment": "NH2", "formula": "H2N", "covered_by": "NH*, 8 in the cell, or 7.9 a nm²", "face": "Rh(111)", "about": "Part of a network of reactions for the thermal atomic layer deposition of Rh on itself. The slab was cut from the crystal at rev-vdW-DF2's lattice (a = 3.811 Å), and is 6.6 Å thick, with its lowest 50% of atoms held. In rev-vdW-DF2's tests of this slab with Cl, CO and an adatom, a finer k-mesh than the energies' moved an energy of adsorption by up to 0.01 eV (0.6%), a wider cell (where the site was the same) by 0.04 eV (2.1%), and more held layers by 0.06 eV (3.0%), where the percentages are of those energies' mean size. The clean slab has no moment in rev-vdW-DF2, but r²SCAN+rVV10 has a magnetic state that is 3 meV an atom lower, which isn't used.", "method": "Plane-wave PAW DFT in our DFT code. rev-vdW-DF2 made the structures and vibrations, from starts that learned potentials proposed, and r²SCAN+rVV10, optB88-vdW and RPBE are single points on those structures. optB88-vdW is close kin to rev-vdW-DF2, so their agreement shows little. RPBE has no dispersion, so it binds large fragments too weakly, to the slab and to each other. A star marks what is adsorbed. Energies are electronic, with no zero-point energy unless they say so. PET-MAD ran with D3 dispersion. The slab is Rh64, with its lowest 32 atoms held, in a cell of 1.01 nm² by 22.5 Å, with a dipole correction. Its k-mesh is 2×2 shifted for structures and 3×3 shifted for energies, which are extrapolated from a Gaussian smearing of 0.2 eV. Each energy had a search for lower electronic states. rev-vdW-DF2's also tested for a magnet, and the other methods have spin only where it found one. In a bond or a structure the slab's atoms are marked (s) and the layer's (l), and z is from the slab's highest atom under the layer alone. Atoms count as bonded within 1.22 times the sum of their covalent radii plus 0.1 Å, and hollows of different stacking aren't told apart. Wavenumbers are with the slab held still, so by the reduced mass the stretch of a bond to one of its atoms is too low, by up to about half where that atom is much the lighter. The layer is held still too, so the stretch of a heavy atom's bond to one of its light atoms can be several times too low. The layer's copies are spectators, and whatever the equation names is added to them. Every structure has that same count, which stay whole on the slab but are arranged anew, and its energy is taken against the layer alone, as its own search arranged it, which needn't be the lowest way. What is added can squeeze the spectators into the rest of a small cell, which can cost more than on a wide face at this coverage. Only a metal atom that is added, bare or in a complex, may bond to spectators, and not if one of its ligands is their like. Any other bond to one counts as another species, and so as another step. Whether such a layer would form, or last at a process's temperature, isn't tested here.", "the_layer_alone_in_rev-vdW-DF2": {"copies_by_their_bonds": {"N to 3 Rh": 8}}, "known_errors": ["Against 9 binding energies of H, O and small molecules on Ru, Rh and Ir, derived from measurements, the mean absolute error was 0.33 eV (29% of the mean size) in rev-vdW-DF2, 0.49 (43%) in r²SCAN+rVV10, 0.33 (29%) in optB88-vdW and 0.29 (25%) in RPBE. In rev-vdW-DF2, all of them were too strong. RPBE's error is mostly that of NH₃ and two alkanes, which it binds too weakly or not at all. In rev-vdW-DF2, 7 differences between them of over 0.2 eV (0.61 on average) were 25% off, and 100% had the right sign. So rev-vdW-DF2 missed our pass mark (0.2 eV and 25%, with differences under 50% off and 85% right in sign). Trends between faces are barely tested. No measured case had a halogen, a precursor or a large ligand, or was on Mo or a compound.", "That check is of clean faces. Among spectators only two values were checked, water's binding among O on Ru and CO's barrier to burning among O on Rh (with 0.44 of a layer, against the measured 0.5), and the mean absolute error was 0.18 eV (20% of the mean size) in rev-vdW-DF2, 0.33 (37%) in r²SCAN+rVV10, 0.18 (21%) in optB88-vdW and 0.27 (30%) in RPBE. These are too few for a pass.", "A lower arrangement may exist. A fragment that is no step's reactant has seldom had such a start.", "Of 161 random states and tops on covered faces, a search twice as long from another seed found one lower by over 0.1 eV for 29 (18%), by 1.12 eV at most, and only a higher one for 25. It found one for 1 of the 2 that had none.", "In 14 random cases with no spin in the narrower cells, VASP's r²SCAN+rVV10 gave the saddles' heights over their two ends within 0.008 eV of this program's on average (1.0% of their mean size), and 0.04 eV at worst."], "search": "The learned potential PET-MAD relaxed 56 starts, and then 32 changes to the lowest. Some were set aside, as a spectator broke up (7 starts). Another learned potential relaxed the lowest again. DFT relaxed 5 of the proposed structures.", "reaction": "NH3(g) → NH2* + 0.5 H2(g)", "its_energy_eV": {"covered": {"rev-vdW-DF2": 0.53, "r²SCAN+rVV10": 0.42, "optB88-vdW": 0.56, "RPBE": 1.31, "range": "0.89 eV, 126% of their mean size (0.14 eV without RPBE)", "signs": "agree"}, "clean": {"rev-vdW-DF2": -0.48, "r²SCAN+rVV10": -0.57, "optB88-vdW": -0.48, "RPBE": 0.08}}, "rise_from_the_clean_face_eV": {"rev-vdW-DF2": 1.02, "r²SCAN+rVV10": 0.99, "optB88-vdW": 1.04, "RPBE": 1.23, "range": "0.24 eV, 22% of their mean size (0.05 eV without RPBE)", "signs": "agree"}, "in_rev-vdW-DF2": {"bonded": "N to 2 Rh", "bonded_on_the_clean_face": "N to 2 Rh", "bonds_to_the_slab_Å": {"N1–Rh(s)": [2.07, 2.09]}, "own_bonds_Å": {"N1–H2": 1.02, "N1–H3": 1.02}, "bader_charge_e": -0.28, "bader_charges_e": {"N1": -0.96, "H2": 0.34, "H3": 0.34}, "work_function_eV": {"the_layer_alone": 2.96, "with_it": 2.77}, "wavenumbers_cm-1": "229 312 452 635 681 710 1443 3322 3427", "to_the_nearest_spectators_Å": ["H3–N(l) 2.60", "H2–N(l) 2.74", "H2–N(l) 3.03"], "structure_Å": "N1 0.00 0.00 1.55; H2 0.04 -0.82 2.16; H3 0.03 0.86 2.11; Rh(s) -1.48 -0.01 0.07; Rh(s) 1.10 -0.01 -0.20; N(l) 1.07 3.05 1.16; N(l) 1.20 -3.07 1.10; N(l) -1.53 -3.19 1.10"}, "run_times": ["a search for a fragment's layers with the learned potential PET-MAD (104 atoms): 1,187 s on 16 vCPUs (AMD EPYC).", "anneals by molecular dynamics, and relaxations with a learned potential, and not DFT (80 atoms): 91 s on one shared H100.", "relaxations with a learned potential, and not DFT, 2 runs (80 to 83 atoms): 1 s each on one shared H100.", "rev-vdW-DF2 relaxation of a slab in our DFT code, 10 runs (80 to 83 atoms): 35 to 62 s each on 16 vCPUs (AMD EPYC).", "rev-vdW-DF2 single point on a slab in our DFT code, with a search for lower electronic states, 3 runs (80 to 83 atoms): 20 to 227 s each on 16 vCPUs (AMD EPYC).", "a search for a fragment's poses with the learned potential PET-MAD (67 atoms): 59 s on 16 vCPUs (AMD EPYC).", "a search for a fragment's poses among spectators with the learned potential PET-MAD (83 atoms): 144 s on 16 vCPUs (AMD EPYC).", "r²SCAN+rVV10 single point on a slab in our DFT code, with a search for lower electronic states, 2 runs (80 to 83 atoms): 98 to 118 s each on 16 vCPUs (AMD EPYC).", "optB88-vdW single point on a slab in our DFT code, with a search for lower electronic states, 2 runs (80 to 83 atoms): 40 to 51 s each on 16 vCPUs (AMD EPYC).", "RPBE single point on a slab in our DFT code, with a search for lower electronic states, 2 runs (80 to 83 atoms): 30 to 34 s each on 16 vCPUs (AMD EPYC).", "rev-vdW-DF2 force constants of an adsorbate by finite differences in our DFT code (83 atoms): 200 s on 16 vCPUs (AMD EPYC)."]}